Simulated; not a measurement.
{"formula": "Cs2SCl4", "space_group": "I4/mmm", "property": "band gap", "method": {"name": "HSE06, without phonons or spin–orbit coupling, but for the values that name the coupling", "program": "dft", "known_error": "In our tests on 150 semiconductors to which it gave 1 to 4 eV, HSE06 missed the measured gap by 0.3 eV on average, and was up to about 1 eV too narrow in ionic ones."}, "notes": ["HSE06's band edges were sought on its k-mesh, at points where the ground state's bands lie at or near their edges, and where its own levels pointed to a narrower gap. So a place that symmetry doesn't fix is usually taken from those bands, and is only rough.", "Coordinates of k are in the reciprocal axes of the conventional cell."], "structure": {"cell": {"a": 7.286, "c": 9.424}, "sites": [["Cs", "4d", 0, 0.5, 0.25], ["S", "2a", 0, 0, 0], ["Cl", "8h", 0.23, 0.23, 0]], "relaxed_in": "r²SCAN+rVV10", "starting_structure": "a calculated one from the Alexandria database"}, "values": {"band_gap_eV": 3.55, "gap_type": "indirect", "valence_top_at": "zone-boundary point k = (0.5, 0.5, 0.5)", "conduction_bottom_at": "near k = (0.51, 0, 0)", "least_direct_gap_eV": 3.58, "least_direct_gap_at": "near k = (0.51, 0, 0)", "band_gap_with_spin_orbit_eV": 3.55}, "ground_state": {"method": "r²SCAN+rVV10", "program": "dft", "energy_above_hull_meV_per_atom": 79, "band_gap_eV": 2.55, "magnetic_order": "none"}, "notes_on_the_results": {"notes": ["Spin–orbit coupling doesn't change the gap in r²SCAN on this structure, and so is taken not to change HSE06's."]}, "run_times": {"this_property": ["HSE06 single point with band energies (7 atoms, 75 k-points, bands at 5 k-points): 14 s on 16 vCPUs (Intel Xeon).", "r²SCAN single point, 2 runs (7 atoms): 7 s (75 k-points) and 11 s (144 k-points) on 4 vCPUs (Intel Xeon).", "r²SCAN single point with band energies, 2 runs (7 atoms, 75 k-points): 9 s (bands at 20 k-points) and 10 s (bands at 38 k-points) on 4 vCPUs (Intel Xeon).", "r²SCAN+SOC single point with band energies (7 atoms, 75 k-points, with a search for the band edges over many further k-points): 8 s on 16 vCPUs (Intel Xeon).", "Together these used 8.3 vCPU-minutes.", "Of these, the runs added for a study of the band edges with spin–orbit coupling (methods run: r²SCAN, r²SCAN+SOC) used 4.6 vCPU-minutes.", "A calculation may also rest on runs that weren't added for it."]}}